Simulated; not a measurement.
{"formula": "CsMoCl6", "space_group": "R3m", "property": "magnetic ordering temperature, exchange couplings and magnons", "method": {"name": "r²SCAN+U+rVV10 (U = 2.7 eV on Mo) fit to collinear orders' energies, with a classical Monte Carlo", "program": "The DFT code and UppASD 6.0.2", "known_error": "On oxides and fluorides with a U it was mostly too low, and came within a quarter of the measured ordering temperature for 7 of 9 in our first test but only 1 of 11 in a second, where it gave 0.1 to 2 times the measured one, and it was far too high for a ferromagnetic iodide."}, "notes": ["The couplings are from the energies of collinear orders, with the relaxed crystal held. 10 runs were made, in cells of up to 32 atoms. The k-meshes have 12 to 25 points.", "The Curie–Weiss temperature is much rougher than an ordering temperature, and can have the wrong sign where couplings compete.", "A coupling's neighbours are the number of such pairs that an atom of its first site has, on average.", "With the same couplings, quantum spins S would have mean-field and Curie–Weiss temperatures (S + 1)/S times as large as these classical ones.", "With a U the couplings and magnons may still be too strong. Classical spins order too low, which can hide that in the temperature.", "The remaining notes are on the crystal's structure and ground state.", "r²SCAN+U+rVV10 can choose the wrong magnetic order, or give one to a crystal that really has none.", "With a U, an order of the d orbitals can distort a crystal far more than it really does."], "caution": "The crystal's structure or ground state is in some doubt; see the notes after the results.", "structure": {"cell": {"a": 7.108, "c": 17.384}, "sites": [["Cs", "3a", 0, 0, 0], ["Mo", "3a", 0, 0, 0.249], ["Cl", "9b", 0.156, 0.844, 0.3265], ["Cl", "9b", 0.1769, 0.8231, 0.8389]], "relaxed_in": "r²SCAN+U+rVV10 (U = 2.7 eV on Mo)", "starting_structure": "a calculated one, made by putting other elements into a structure from the Materials Project or the Crystallography Open Database and relaxing it with the learned potential PET-OMat"}, "values": {"curie_temperature_K": 9.8, "mean_field_temperature_K": 13, "curie_weiss_temperature_K": 13, "model_keeps_the_order": true, "magnon_bandwidth_meV": 10, "spin_wave_stiffness_meV_Å2": 51, "exchange_stiffness_pJ_per_m": 0.08, "mean_spins_with_what_they_induce_μB": {"Mo": 1.0}, "chief_couplings": [{"pair": "Mo–Mo", "distance_Å": 7.1, "neighbours": 6, "J_meV": 0.42}, {"pair": "Mo–Mo", "distance_Å": 7.1, "neighbours": 6, "J_meV": 0.12}]}, "ground_state": {"method": "r²SCAN+U+rVV10", "program": "dft", "energy_above_hull_meV_per_atom": 38, "magnetic_order": "ferromagnetic"}, "notes_on_the_results": {"notes": ["They are fitted to E = −Σ J e·e over pairs of unit vectors, so a positive J favours parallel spins. There are 2 couplings, out to 7.1 Å, which take in those of longer bonds. The fit misses the energies by 0.01 meV per spin, where those energies span 2.5 meV per spin.", "All of one atom's couplings add up to: Mo +3.27 meV.", "In the model this order is stable against every small turn, so no spiral, canting or other order lies lower.", "The magnons are from linear spin-wave theory without anisotropy. Their stiffness is the geometric mean of three principal values that run from 40 to 85 meV Å².", "The remaining notes are on the crystal's structure and ground state.", "The crystal's structure is within 0.1 Å of space group F-43m.", "The crystal's relaxation began in space group F-43m with 8 atoms in the primitive cell, and didn't keep that symmetry.", "Another structure of this formula, one built by analogy with a form of CsWCl₆, in space group C2/c, lies 36 meV per atom below the crystal.", "The gap in r²SCAN+U+rVV10 may be too narrow, but a U on Mo or W can also open a gap in a crystal that is really a metal."]}, "run_times": {"this_property": ["r²SCAN+U+rVV10 single point, 8 runs (spin-polarised): from 9 s (16 atoms, 24 k-points) to 30 s (32 atoms, 12 k-points) on 16 vCPUs, summing to 2.6 min.", "r²SCAN+U+rVV10 single point, 2 runs (16 atoms, 25 k-points, spin-polarised): 12 s each on 4 vCPUs (AMD EPYC).", "UppASD, classical Heisenberg Monte Carlo temperature scan with the model's ground state and spin waves (1 spin and 6 couplings per cell, supercells of some thousands of spins): 24 s on 16 vCPUs (AMD EPYC).", "Together these used 50 vCPU-minutes."]}}